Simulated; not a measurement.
{"formula": "PmRhTe", "space_group": "F-43m", "property": "band gap", "method": {"name": "HSE06, without phonons or spin–orbit coupling, but for the values that name the coupling", "program": "our DFT code", "known_error": "In our tests on 13 compounds of Ru, Rh or Os without moments, to which it gave under 2.3 eV, HSE06's gap was always wider than the measured one, by 0.35 eV on average."}, "notes": ["HSE06's band edges were sought on its k-mesh, at points where the ground state's bands lie at or near their edges, and where its own levels pointed to a narrower gap. So a place that symmetry doesn't fix is usually taken from those bands, and is only rough.", "Real 4f levels can lie within the gap, and absorb light below it.", "Coordinates of k are in the reciprocal axes of the conventional cell.", "The remaining notes are on the crystal's structure and ground state.", "Pm is calculated as trivalent, with its 4f electrons held in the core, so their moment and levels are left out. Its PAW file is pslibrary's, regenerated with an added f projector that was set by agreement with VASP.", "The ground state's values with spin–orbit coupling are our DFT code's without it, plus the changes that VASP finds in r²SCAN, since our DFT code can't add it with our PAW files that hold 4f electrons in the core."], "values": {"band_gap_eV": 1.2, "gap_type": "indirect, but nearly direct", "valence_top_at": "Γ", "conduction_bottom_at": "near k = (0.33, 0, 0)", "least_direct_gap_eV": 1.22, "least_direct_gap_at": "Γ", "band_gap_with_spin_orbit_eV": 1.14, "least_direct_gap_with_spin_orbit_eV": 1.16}, "structure": {"cell": {"a": 6.608}, "sites": [["Pm", "4a", 0, 0, 0], ["Rh", "4c", 0.25, 0.25, 0.25], ["Te", "4b", 0.5, 0.5, 0.5]], "relaxed_in": "r²SCAN", "starting_structure": "a calculated one from the Alexandria database"}, "ground_state": {"method": "r²SCAN", "program": "our DFT code", "energy_above_hull_meV_per_atom": 0, "band_gap_eV": 0.93, "band_gap_with_spin_orbit_eV": 0.87, "magnetic_order_without_4f_moments": "none"}, "notes_on_the_results": {"notes": ["The gap with spin–orbit coupling is HSE06's, less the 0.06 eV that the coupling takes from the gap in VASP's r²SCAN on this structure. That is only an estimate. The least direct gap with it is estimated in the same way. The coupling can't be added in our DFT code, since our PAW files with 4f electrons in the core are only scalar-relativistic."]}, "run_times": {"this_property": ["Our DFT code, HSE06 single point with band energies (3 atoms, 6×6×6 k-mesh, bands at 2 k-points): 26 s on 16 vCPUs (Intel Xeon).", "Our DFT code, HSE06 single point (3 atoms, 6×6×6 k-mesh): 13 s on 16 vCPUs (Intel Xeon).", "Together these used 10 vCPU-minutes."]}}